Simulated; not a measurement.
{"film": "amorphous In–Ga–Zn oxide (In:Ga:Zn = 1:1:4)", "defect": "one added H", "method": "Plane-wave PAW DFT in VASP 6.6.1, with the potentials In_d, Ga_d_GW, Zn, O and H, at 450 eV, in a periodic amorphous cell of about 72 metal atoms, made self-consistent at the one k-point (¼, ¼, ¼). Each run begins with a rough one in PBEsol, which in a charged cell gives a BRMIX warning, as it starts from neutral atoms. Every run is a single point at a structure that r²SCAN relaxed in our DFT code, in a cell that a learned potential had quenched. A defect's structure is a minimum from a search about one site. It needn't be the lowest there, nor its charge the stable one. The cell has one defect for about 100 O, and a uniform background cancels any charge. Its O are matched to the perfect film's by the least movement, which also names any vacant site, and a distance from the defect is from the nearest of that site and its H. r²SCAN and LAK are meta-GGAs, and HSE06 is a screened hybrid. A shift is a core electron's binding energy, as XPS sees it, less its element's mean in the perfect cell. An initial-state shift has no hole, and is that of the depth of r²SCAN's 1s level, for the metals too. A shift with the hole comes from the cost in total energy of taking an electron from one atom's O 1s, In 3d, Ga 2p or Zn 2p shell and out of the cell, while the valence electrons relax, without spin, and the atoms and the other core electrons are held. That cost less the 1s level's depth is set against its mean over eight O, or two atoms of that metal, drawn at random from the perfect cell, and the difference is added to the initial-state shift. A defect's cell is aligned with the perfect one on the levels of the half of the atoms that lie furthest from the defect. The atoms described are any hydroxyl's O, the nearest metal to any H on metal and, where electrons are trapped, the nearby metal or pair of metals whose spheres gain most s electrons in r²SCAN. Beside an H, those must also match the metals that hold the electrons in our DFT code. If that leaves no O or no metal, the most changed one is added, which is that within 4 Å whose 1s level the defect moves most, up or down. In, Ga and Zn count as bonded to O within 2.65, 2.35 and 2.5 Å, and to H within 2.45, 2.2 and 2.25, and H to O within 1.3.", "film's_making": "The film is modelled by 6 cubic, periodic and stoichiometric cells of 156 atoms, with no surface and no hydrogen of their own. A learned potential cooled each from a melt, at 10 K/ps from 1,900 to 700 K, at no pressure. 2 more of this film's cells were dropped for beginning to crystallise. r²SCAN relaxed the cells to zero pressure, though a cube keeps a shear stress of about 1 GPa, and aged them: it put a vacancy (neutral, and +2) or a proton at each O, or a hydride beside each metal atom, relaxed, undid that and relaxed again, and kept any form that was over 0.04 eV lower with no O–O or metal–metal bond. A wider search can still find lower ones. A sputtered or ALD film isn't made so, and its structure may differ.", "known_errors": "An initial-state shift can have the wrong sign beside a defect: in our first 450 or so defects, r²SCAN's hole added 0.4 to 1.0 eV at a hydroxyl, and took 0.3 to 1.0 eV from a metal with trapped electrons, 0.2 ± 0.1 from a hydride's metal and 0.1 ± 0.2 from an O beside a vacancy. Beside a charged defect that was alone, with no free carriers, the shifts would be roughly 0.2 eV higher for each positive charge and lower for each negative one, which can be 100% of them, and that isn't added. The few drawn atoms leave the zero of the shifts with a hole unsure by about 0.04 eV, or 8% of a shift of 0.5 eV. In five defects' cells, a cutoff of 600 eV or four k-points moved r²SCAN's shifts by at most 0.01 eV, or 2% of their mean size. Between gases, such shifts were within about 5% of those of PySCF with all electrons, though each metal had only two or three gases. No larger cell was tried, and no second code has repeated a film.", "lab_check": "Against hydroxyls' measured O 1s shifts in eight crystalline hydroxides and oxyhydroxides, r²SCAN's were 14% (0.16 eV) off on average, mostly too small, which passes our bar of 25%. LAK's and HSE06's were 12% off. In amorphous InGaZnO₄, ZnGa₂O₄ and ZnAl₂O₄, seven separations of O 1s from a metal's line, less the same in that metal's own oxide, were 92% (0.23 eV) off in r²SCAN, which misses that bar, though the sources themselves scatter by 0.1 to 0.3 eV. The shifts of metal–metal bonds in GaSe and InSe had the right sign and were 33% too small, but are too few for a test. No shift at a vacancy or a hydride was checked.", "series": "XPS shifts: added H atoms in amorphous In–Ga–Zn oxide (In:Ga:Zn = 1:1:4)", "cell": {"name": "cell 4, site 130, from a search of the whole cell", "atoms_with_no_defect": "In12 Ga12 Zn48 O84", "side_Å": 12.52, "film's_density_g/cm³": 5.7}, "charge": "−1", "hydrogen_is": "a hydroxyl", "atoms_within_4_Å_of_the_defect_or_described_below,_by_their_numbers_in_this_cell,_xyz_in_Å": "H 156: 0.00 0.00 0.00; O 127: 0.59 -0.55 0.53; Zn 53: -0.77 -1.12 2.05; Zn 38: 2.27 0.55 0.97; O 128: 1.30 2.18 0.84; In 6: 1.64 0.28 -2.11; O 107: -1.57 0.70 2.10; Zn 29: 1.01 -2.54 -0.13; Zn 57: -0.33 2.12 1.80; O 130: -2.81 -1.14 0.02; O 113: 1.93 -1.69 -1.67; O 116: -0.70 -2.97 1.00; Zn 42: -3.09 0.54 0.93; O 103: 3.25 0.77 -0.75; In 3: -0.60 1.55 -3.13; O 144: 0.46 -0.90 3.52; O 72: 2.03 -2.78 1.61; Zn 37: -3.18 -1.10 -1.81", "about_this_form": ["Unlike most, this form came from a search of the whole cell, and its H lies within 3.5 Å of the site.", "Its H is bonded as at charge +1, and metals nearby trap the two further electrons. Except in Ga-rich films with no In, such forms nearly always lie over their site's form at +1 in HSE06, even with the Fermi level at the conduction edge.", "The film doesn't go back once this defect is undone, so its changes include a lasting rearrangement."], "atoms": [{"line": "O 1s of atom 127", "is": "a hydroxyl's O", "neighbours_(and_how_many_O_each_metal_has)": "Zn at 2.05 Å (4 O), Zn at 2.12 Å (5 O), Zn at 2.13 Å (5 O); H at 0.965 Å", "from_the_defect_Å": 0.97, "in_the_perfect_film": "Zn at 1.96 Å (4 O), In at 2.07 Å (5 O), In at 2.08 Å (5 O)", "moved_from_there_Å": 2.84, "initial-state_shift_in_r²SCAN_eV": 0.38, "of_which_the_change_from_the_perfect_film_eV": 0.63, "shift_with_the_hole_eV": {"r²SCAN": 1.13, "LAK": 1.23, "HSE06": 1.13}}, {"line": "In 3d of atom 6", "is": "a metal with a share of the trapped electrons", "neighbours": "O at 2.04, 2.10 and 2.16 Å; nearest metal In at 2.77 Å", "from_the_defect_Å": 2.69, "in_the_perfect_film": "O at 2.08, 2.13, 2.13, 2.17 and 2.37 Å; nearest metal Zn at 3.03 Å", "moved_from_there_Å": 0.55, "s_electrons_gained_in_r²SCAN": 0.14, "initial-state_shift_in_r²SCAN_eV": 0.21, "of_which_the_change_from_the_perfect_film_eV": 0.07, "shift_with_the_hole_eV": {"r²SCAN": -0.22, "LAK": -0.28, "HSE06": -0.23}}, {"line": "In 3d of atom 3", "is": "a metal with a share of the trapped electrons", "neighbours": "O at 2.08, 2.09 and 2.12 Å; nearest metal In at 2.77 Å", "from_the_defect_Å": 3.54, "in_the_perfect_film": "O at 2.06, 2.07, 2.08, 2.08 and 2.53 Å; nearest metal Zn at 3.00 Å", "moved_from_there_Å": 0.71, "s_electrons_gained_in_r²SCAN": 0.11, "initial-state_shift_in_r²SCAN_eV": 0.2, "of_which_the_change_from_the_perfect_film_eV": 0.57, "shift_with_the_hole_eV": {"r²SCAN": -0.21, "LAK": -0.27, "HSE06": -0.2}}], "other_atoms_within_4_Å": {"columns": "the atom (and its neighbours), its distance from the defect in Å, its initial-state shift in r²SCAN, and the change in that from the perfect film, in eV", "rows": ["Zn 53 (5 O, was 4 O) 2.46 -0.63 -0.60", "Zn 38 (4 O, was 5 O) 2.52 0.05 -0.34", "O 128 (Zn3, was InZn3) 2.67 -0.61 -0.70", "O 107 (Zn4) 2.72 -0.35 -0.26", "Zn 29 (5 O, was 4 O) 2.73 -0.51 -0.80", "Zn 57 (4 O) 2.81 -0.16 -0.33", "O 130 (InZn2) 3.03 -0.46 0.10", "O 113 (In2Zn, was In2Zn2) 3.05 -0.75 -0.67", "O 116 (InGaZn2) 3.21 0.09 -0.66", "Zn 42 (4 O) 3.27 -0.32 -0.17", "O 103 (InZn3) 3.42 0.18 0.26", "O 144 (GaZn2) 3.66 -0.59 -0.21", "O 72 (GaZn2, was GaZn3) 3.80 -0.47 -0.74", "Zn 37 (3 O, was 4 O) 3.82 0.25 0.45"]}, "initial-state_shifts_in_r²SCAN_of_the_cell's_83_O_other_than_a_hydroxyl's": {"mean_change_from_the_perfect_film_of_the_8_within_4_Å_eV": -0.36, "greatest_eV": {"here": 1.38, "at_the_same_sites_in_the_perfect_film": 1.41}, "number_over_+0.8_eV": {"here": 2, "at_the_same_sites_in_the_perfect_film": 3}}, "rough_addition_to_the_shifts_beside_the_defect_if_it_were_alone,_with_no_background_or_free_carriers,_as_a_point_charge_in_the_film's_calculated_static_permittivity_eV": -0.22, "mean_seconds_for_one_hole_on_16_vCPUs,_with_the_last_two_starting_from_r²SCAN's_orbitals": {"the start in PBEsol": 248, "r²SCAN": 383, "LAK": 501, "HSE06": 2723}, "run_times": ["r²SCAN ground state, with core levels and field gradients, in VASP, 2 runs (156 to 157 atoms): 495 to 666 s each on 16 vCPUs (AMD EPYC).", "single points with a core hole in r²SCAN, then LAK, then HSE06, in VASP, 3 runs (157 atoms): 2,563 to 4,993 s each on 16 vCPUs (AMD EPYC).", "LAK ground state, with core levels and field gradients, in VASP (157 atoms): 629 s on 16 vCPUs (AMD EPYC).", "HSE06 ground state, with core levels and field gradients, in VASP (157 atoms): 2,820 s on 16 vCPUs (AMD EPYC)."]}